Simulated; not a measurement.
{"formula": "Fe2P2O7", "space_group": "P-1", "property": "electric field gradients and quadrupole couplings", "method": {"name": "r²SCAN+U (U = 2.5 eV on Fe)", "program": "dft", "known_error": "In our tests on 74 crystals, none a known magnet or with a U, 83 quadrupole couplings lay typically 10% from the measured ones, but small ones can be far off, and in four salts with nearly degenerate d orbitals Fe's Mössbauer splittings were mostly 1.6 to 3 times too large."}, "notes": ["The gradients are for atoms at rest. Vzz is the tensor's principal value of largest size. A coupling is the size of eQVzz/h, for the isotope's tabulated quadrupole moment Q (Stone, IAEA, INDC(NDS)-0833, 2021). A site's number counts its element's sites in the structure's order.", "The gradients are those of the magnetic state, whose order, uneven filling of the orbitals or slight distortion can give a site a gradient or an asymmetry that the structure's symmetry forbids. Where it makes a site's atoms differ, the largest is given. An NQR line leaves out the hyperfine field of that order, which would split it.", "The remaining notes are on the crystal's structure and ground state.", "In our tests on oxides, the gap in r²SCAN with a U missed measured ones by 0.5 eV on average, and was about as often too wide as too narrow.", "r²SCAN+U can choose the wrong magnetic order, or give one to a crystal that really has none."], "caution": "The crystal's structure or ground state is in some doubt; see the notes after the results.", "values": {"sites": {"Fe": {"Vzz_1e21_V_per_m2": 15.1, "asymmetry": 0.45}, "P": {"Vzz_1e21_V_per_m2": 6.52, "asymmetry": 0.03}, "O1": {"Vzz_1e21_V_per_m2": 15.7, "asymmetry": 0.06, "Vzz_axis": "towards a neighbouring P", "isotope": "17O", "quadrupole_coupling_size_MHz": 9.73, "highest_NQR_line_MHz": 2.92}, "O2": {"Vzz_1e21_V_per_m2": 9.57, "asymmetry": 0.54, "Vzz_axis": "towards a neighbouring P", "isotope": "17O", "quadrupole_coupling_size_MHz": 5.92, "highest_NQR_line_MHz": 1.69}, "O3": {"Vzz_1e21_V_per_m2": 9.39, "asymmetry": 0.51, "Vzz_axis": "towards a neighbouring P", "isotope": "17O", "quadrupole_coupling_size_MHz": 5.81, "highest_NQR_line_MHz": 1.67}, "O4": {"Vzz_1e21_V_per_m2": 9.15, "asymmetry": 0.59, "Vzz_axis": "towards a neighbouring P", "isotope": "17O", "quadrupole_coupling_size_MHz": 5.67, "highest_NQR_line_MHz": 1.6}}}, "structure": {"cell": {"a": 4.502, "b": 5.254, "c": 5.525, "alpha": 103.67, "beta": 97.92, "gamma": 99.14}, "sites": [["Fe", "2i", 0.4825, 0.3184, 0.6994], ["P", "2i", 0.0915, 0.7843, 0.7868], ["O", "1a", 0, 0, 0], ["O", "2i", 0.2125, 0.3812, 0.3699], ["O", "2i", 0.2761, 0.9355, 0.6356], ["O", "2i", 0.2788, 0.6226, 0.9196]], "relaxed_in": "r²SCAN+U (U = 2.5 eV on Fe)", "starting_structure": "a measured one from the Crystallography Open Database"}, "ground_state": {"method": "r²SCAN+U", "program": "dft", "energy_above_hull_meV_per_atom": 0, "magnetic_order": "antiferromagnetic"}, "notes_on_the_results": {"notes": ["By Löwdin's projections, O1's p orbital along the axis of Vzz holds 1.49 electrons, and the two across it 1.85 each on average; O2's p orbital along the axis of Vzz holds 1.58 electrons, and the two across it 1.81 each on average; O3's p orbital along the axis of Vzz holds 1.58 electrons, and the two across it 1.80 each on average. These counts move charge from anions to cations, so they compare only between sites with like neighbours, and to about 0.03 electron. In our tests such counts followed large changes of a gradient, but not always those of about 10%.", "The remaining notes are on the crystal's structure and ground state.", "The crystal's relaxation began in space group P1 with 11 atoms in the primitive cell, and ended within 0.03 Å of the higher symmetry of space group P-1.", "The electrons with a U may settle in several states, and this is the lowest that a search found in this cell."]}, "run_times": {"this_property": ["r²SCAN+U single point with electric field gradients (22 atoms, 180 k-points, spin-polarised): 25 s on 16 vCPUs (AMD EPYC).", "r²SCAN+U single point (22 atoms, 180 k-points, spin-polarised): 21 s on 16 vCPUs (AMD EPYC).", "Together these used 12 vCPU-minutes."]}}